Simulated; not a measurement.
{"material": "amorphous SiO₂/largely crystalline HfO₂ with an oxide layer of 50% Dy and 50% Sm", "family": "dipole layers between amorphous silica and largely crystalline hafnia", "design": {"dopant": "Dy", "codopant": "Sm", "share": 50}, "added_cations_1e14_per_cm2": {"Dy": 3.63, "Sm": 3.63}, "method": "Learned potentials made this structure. NEP89 quenched the two films, and PET-MAD relaxed them, and then, with every mass set to 25 u, melted the middle of the stack at 5000 K, held it at 3200 K for 4.5 ps, cooled it to 1400 K in 9 ps and then to 100 K, and relaxed it. r²SCAN in our DFT code at 500 eV (PAW, Γ point, dipole correction) then relaxed it for up to 12 steps, towards 0.12 eV/Å. Atoms tagged 0 stayed where the potentials put them, and those tagged 2 moved as one body. The undoped stacks' and crystalline oxides' values were calculated beforehand in our DFT code, with the same PAW files. A threshold shift is the vacuum step of a blank, which is the same stack with a layer of HfO₂, less this stack's. The learned potential is poor for open 4f shells, so it melted Y in place of Dy, and only the DFT relaxation tells the two apart. There Dy is trivalent, with its 4f electrons held in the core, so their levels are left out of the gap. The learned potential is poor for open 4f shells, so it melted Y in place of Sm, and only the DFT relaxation tells the two apart. There Sm is trivalent, with its 4f electrons held in the core, so their levels are left out of the gap.", "check_against_measurements": "This method missed its check: for six elements, differences between mean shifts were 0.32 V off, where 0.25 was allowed and predicting no change gives 0.44. That supports a large change's direction, and not its size. The other quantities are unchecked. Measured with Dy alone, in other stacks: about −0.25 V from a 1 nm cap, of which an unknown share reached the interface (Van Elshocht et al., Journal of Vacuum Science and Technology B 27, 209, 2009). No measured shift was compared for Sm.", "limits": "There is no silicon channel, gate metal or fixed charge, and the layer was put at the interface by hand. The potentials have no explicit long-range electrostatics. PET-MAD's energies favour large dipoles more than r²SCAN's do, so it probably exaggerates differences between layers. The slab's free faces can set its gap. The melt's height is fixed by an assumed volume for each oxide, which the added thickness mostly repeats.", "note": "This is one small glass. Its step scatters from glass to glass by 0.6 to 1.2 V, depending on the layer, so only the mean of many is a prediction. A state's shares are as our DFT code divides it among the atoms, and another division would give other shares.", "caution": "Some of these results are doubtful; see the notes after them.", "zero_of_the_shifts": "The blank only adds HfO₂ to HfO₂, which should shift nothing, yet its vacuum step lies 0.26 ± 0.05 V from that of the stack with no layer, for an unknown cause. So the zero of these shifts is unsure by about that much, and those from the blank were mostly more negative than the measured ones.", "threshold_shift_of_all_cells_V": {"mean": -0.524, "standard_error": 0.077, "cells": 128, "mean_from_the_stack_with_no_layer": -0.259}, "r2SCAN": {"vacuum_step_hafnia_less_silica_eV": 0.078, "slab_gap_eV": 3.994, "highest_filled_state_shares": {"O": 0.95, "Si": 0.0, "Hf": 0.05, "Dy": 0.0, "Sm": 0.0}, "lowest_empty_state_shares": {"O": 0.68, "Si": 0.21, "Hf": 0.03, "Dy": 0.06, "Sm": 0.01}, "threshold_shift_V": -1.704, "largest_force_left_eV_per_angstrom": 0.097, "dopants": {"Dy": {"effective_coordination_number": 5.24, "oxygen_bond_angstrom": 2.261, "share_of_its_oxygens_on_Si": 0.39, "share_of_its_oxygens_on_Hf": 0.67}, "Sm": {"effective_coordination_number": 5.75, "oxygen_bond_angstrom": 2.336, "share_of_its_oxygens_on_Si": 0.44, "share_of_its_oxygens_on_Hf": 0.56}}, "Si_O_Si_bridges": 40, "oxygens_on_one_Si": 16, "O_O_bonds": 0}, "structure_from_the_learned_potentials": {"cell_angstrom": [10.5, 10.5, 29.0], "elements": "O Si O O O O O O O O O O O Si Si Si O O Si Si O O O O Si Si O Si Si O Si O Si O O O O Si O Si Si O O O Si O O O O O Si O O O O O O O Si O Si O Si O O Si Si Si Si O O O O Hf O O O Hf O O O Hf O O Hf O O Hf Hf O O Hf O O O O Hf O O O O Hf Hf O Hf O Hf Hf O Hf O O O Hf O O Hf O O Hf O O O Hf Hf O Hf O O O O Hf Hf O O Hf O O O O O Hf O O Dy Sm O O O O O Sm Sm O Sm Dy O O O O O Dy Dy O", "tags": "10011000111011110011001000001110011011000111110101101001111000011100110012112122211122112221111112212122222121121222112122112111221221122111222111111111111111111111", "positions_angstrom": [[6.691, 9.306, 12.46], [8.002, 7.991, 5.934], [7.133, 3.147, 7.305], [7.884, 6.583, 9.442], [6.626, 3.959, 11.101], [8.863, 3.274, 5.398], [6.727, 7.056, 5.548], [1.797, 2.548, 8.384], [2.473, 4.814, 10.617], [9.995, 2.913, 13.887], [4.85, 4.423, 12.844], [3.029, 1.208, 6.47], [0.24, 0.458, 9.379], [5.575, 10.367, 12.094], [1.359, 3.813, 11.311], [4.837, 4.363, 14.488], [7.755, 9.486, 5.273], [6.931, 1.698, 5.048], [9.391, 4.024, 12.829], [8.442, 9.439, 15.828], [6.109, 5.636, 7.68], [7.339, 0.576, 7.409], [0.404, 2.894, 10.343], [2.779, 5.827, 8.286], [5.842, 5.8, 6.093], [6.678, 1.872, 8.176], [9.803, 2.257, 7.853], [6.895, 0.259, 5.85], [4.509, 8.886, 9.407], [5.305, 5.776, 10.236], [2.55, 6.319, 9.831], [10.271, 7.116, 8.066], [10.006, 3.238, 6.535], [3.547, 3.449, 14.876], [8.53, 2.759, 12.05], [5.298, 10.439, 5.852], [8.656, 5.222, 13.548], [7.153, 2.47, 11.167], [10.113, 4.796, 6.98], [2.876, 5.554, 6.686], [8.895, 7.682, 8.724], [7.3, 1.947, 9.65], [10.185, 7.557, 12.645], [4.774, 9.921, 10.669], [10.15, 9.978, 10.514], [1.007, 9.446, 11.292], [8.03, 8.326, 7.519], [6.458, 6.392, 12.462], [1.516, 6.285, 6.101], [4.474, 0.157, 13.255], [1.063, 7.882, 11.948], [4.183, 9.732, 8.018], [6.315, 1.358, 11.952], [0.881, 2.665, 5.886], [4.234, 6.1, 5.963], [9.313, 8.734, 9.881], [8.306, 7.984, 14.965], [3.42, 7.748, 9.854], [5.778, 5.182, 11.722], [3.01, 3.944, 6.493], [10.464, 6.344, 6.642], [6.355, 4.455, 5.278], [4.367, 0.51, 7.056], [1.96, 2.796, 12.447], [1.262, 6.941, 10.629], [6.258, 6.461, 9.088], [2.219, 2.569, 6.804], [7.271, 3.165, 5.692], [0.407, 2.019, 9.008], [5.814, 8.017, 9.01], [9.401, 7.14, 5.636], [5.075, 1.674, 7.958], [5.633, 2.124, 17.975], [9.126, 10.092, 23.524], [2.061, 9.543, 18.034], [3.967, 4.748, 20.203], [5.625, 8.628, 22.13], [9.033, 5.92, 19.684], [2.125, 0.851, 21.944], [2.126, 3.376, 22.132], [7.376, 0.885, 23.899], [9.215, 1.012, 13.396], [8.12, 0.164, 14.801], [10.05, 5.542, 17.674], [7.374, 7.509, 22.42], [3.874, 6.136, 23.891], [5.047, 4.693, 17.939], [5.75, 1.035, 19.745], [2.126, 10.093, 23.525], [3.877, 8.944, 23.951], [9.124, 0.845, 21.941], [3.737, 8.476, 18.192], [5.211, 9.73, 19.048], [0.603, 2.769, 16.244], [0.241, 1.639, 18.726], [7.247, 7.269, 20.338], [7.178, 8.721, 18.806], [3.876, 0.886, 23.895], [2.126, 8.626, 22.133], [0.336, 0.233, 13.894], [5.626, 6.102, 21.938], [3.808, 3.232, 18.668], [3.875, 2.261, 22.424], [9.125, 3.371, 22.135], [5.626, 4.845, 23.52], [7.372, 3.695, 23.95], [3.874, 7.512, 22.422], [1.56, 3.155, 14.51], [7.374, 8.943, 23.947], [2.319, 5.934, 19.852], [4.066, 2.023, 20.229], [0.377, 3.692, 23.95], [7.2, 2.363, 20.361], [5.626, 10.094, 23.524], [9.127, 8.622, 22.132], [0.373, 6.134, 23.9], [8.859, 1.811, 19.375], [3.872, 7.344, 20.176], [9.129, 6.095, 21.939], [6.842, 3.954, 17.271], [2.12, 6.1, 21.941], [3.876, 3.695, 23.95], [9.724, 3.922, 19.76], [0.206, 3.67, 17.992], [0.375, 7.506, 22.425], [0.672, 7.508, 15.839], [5.578, 5.911, 19.729], [7.29, 4.969, 19.116], [0.376, 8.942, 23.952], [7.375, 6.136, 23.891], [3.076, 1.892, 17.366], [2.125, 4.844, 23.523], [7.374, 2.258, 22.425], [0.434, 6.869, 20.108], [1.972, 4.207, 18.73], [0.376, 2.257, 22.424], [5.625, 3.378, 22.13], [4.063, 8.32, 16.222], [7.5, 5.539, 16.288], [7.748, 0.092, 19.295], [5.628, 0.852, 21.943], [9.126, 4.843, 23.524], [0.373, 0.883, 23.896], [0.128, 4.654, 11.992], [2.542, 6.968, 15.031], [0.426, 7.987, 17.89], [1.272, 5.096, 14.744], [8.472, 2.776, 17.689], [7.115, 9.195, 16.792], [4.624, 5.875, 15.018], [5.93, 3.431, 15.331], [6.115, 7.228, 15.979], [9.642, 6.033, 15.415], [2.441, 6.88, 18.077], [8.064, 7.704, 12.665], [2.316, 0.014, 13.026], [2.47, 1.096, 14.944], [2.266, 8.11, 13.051], [5.706, 7.311, 18.178], [8.834, 7.659, 18.482], [9.772, 9.746, 16.711], [1.162, 0.683, 16.839], [4.448, 1.568, 15.73], [9.184, 0.149, 11.593]]}, "structure_after_r2SCAN": {"cell_angstrom": [10.5, 10.5, 29.0], "elements": "O Si O O O O O O O O O O O Si Si Si O O Si Si O O O O Si Si O Si Si O Si O Si O O O O Si O Si Si O O O Si O O O O O Si O O O O O O O Si O Si O Si O O Si Si Si Si O O O O Hf O O O Hf O O O Hf O O Hf O O Hf Hf O O Hf O O O O Hf O O O O Hf Hf O Hf O Hf Hf O Hf O O O Hf O O Hf O O Hf O O O Hf Hf O Hf O O O O Hf Hf O O Hf O O O O O Hf O O Dy Sm O O O O O Sm Sm O Sm Dy O O O O O Dy Dy O", "tags": "10011000111011110011001000001110011011000111110101101001111000011100110012112122211122112221111112212122222121121222112122112111221221122111222111111111111111111111", "positions_angstrom": [[6.721, 9.346, 12.241], [8.002, 7.991, 5.934], [7.133, 3.147, 7.305], [7.866, 6.605, 9.473], [6.647, 4.068, 11.07], [8.863, 3.274, 5.398], [6.727, 7.056, 5.548], [1.797, 2.548, 8.384], [2.552, 4.776, 10.545], [9.942, 3.105, 13.732], [4.742, 4.376, 12.686], [3.029, 1.208, 6.47], [0.273, 0.368, 9.258], [5.609, 10.439, 12.029], [1.442, 3.76, 11.214], [4.784, 4.28, 14.33], [7.755, 9.486, 5.273], [6.931, 1.698, 5.048], [9.407, 4.102, 12.549], [8.43, 9.542, 15.518], [6.109, 5.636, 7.68], [7.339, 0.576, 7.409], [0.45, 2.765, 10.343], [2.779, 5.827, 8.286], [5.842, 5.8, 6.093], [6.678, 1.872, 8.176], [9.803, 2.257, 7.853], [6.895, 0.259, 5.85], [4.506, 8.915, 9.414], [5.268, 5.815, 10.206], [2.599, 6.308, 9.83], [10.271, 7.116, 8.066], [10.006, 3.238, 6.535], [3.543, 3.337, 14.758], [8.596, 2.812, 11.808], [5.298, 10.439, 5.852], [8.575, 5.336, 13.05], [7.133, 2.562, 11.11], [10.113, 4.796, 6.98], [2.876, 5.554, 6.686], [8.895, 7.682, 8.724], [7.287, 1.983, 9.624], [10.294, 7.475, 12.687], [4.718, 9.999, 10.64], [10.181, 9.97, 10.466], [0.997, 9.404, 11.251], [8.03, 8.326, 7.519], [6.264, 6.483, 12.522], [1.516, 6.285, 6.101], [4.575, 0.193, 13.247], [1.129, 7.857, 11.944], [4.183, 9.732, 8.018], [6.315, 1.448, 11.905], [0.881, 2.665, 5.886], [4.234, 6.1, 5.963], [9.302, 8.683, 9.922], [8.327, 8.127, 14.606], [3.44, 7.758, 9.827], [5.714, 5.236, 11.712], [3.01, 3.944, 6.493], [10.464, 6.344, 6.642], [6.355, 4.455, 5.278], [4.367, 0.51, 7.056], [2.039, 2.749, 12.329], [1.313, 6.914, 10.619], [6.234, 6.485, 9.079], [2.219, 2.569, 6.804], [7.271, 3.165, 5.692], [0.418, 1.955, 8.981], [5.833, 8.055, 9.022], [9.401, 7.14, 5.636], [5.075, 1.674, 7.958], [5.646, 2.108, 17.587], [9.103, 10.131, 23.114], [2.121, 9.572, 17.837], [3.943, 4.792, 19.822], [5.603, 8.668, 21.721], [9.019, 5.939, 19.31], [2.103, 0.89, 21.534], [2.104, 3.416, 21.722], [7.354, 0.925, 23.49], [9.239, 1.166, 13.22], [8.101, 0.314, 14.548], [10.076, 5.57, 17.341], [7.352, 7.549, 22.01], [3.852, 6.175, 23.482], [5.078, 4.673, 17.59], [5.739, 1.056, 19.367], [2.104, 10.133, 23.115], [3.854, 8.983, 23.542], [9.101, 0.885, 21.531], [3.777, 8.494, 17.855], [5.211, 9.741, 18.702], [0.589, 2.699, 16.001], [0.264, 1.666, 18.509], [7.216, 7.293, 19.943], [7.134, 8.723, 18.416], [3.854, 0.925, 23.486], [2.104, 8.666, 21.723], [0.386, 0.444, 13.641], [5.604, 6.142, 21.529], [3.793, 3.258, 18.303], [3.853, 2.3, 22.015], [9.103, 3.411, 21.726], [5.603, 4.884, 23.111], [7.35, 3.735, 23.541], [3.852, 7.551, 22.012], [1.568, 3.137, 14.35], [7.352, 8.983, 23.537], [2.309, 5.954, 19.437], [4.071, 2.061, 19.851], [0.354, 3.732, 23.541], [7.188, 2.391, 19.954], [5.604, 10.134, 23.114], [9.105, 8.662, 21.723], [0.35, 6.173, 23.491], [8.861, 1.747, 19.07], [3.849, 7.368, 19.763], [9.107, 6.135, 21.53], [6.882, 3.949, 16.935], [2.098, 6.139, 21.532], [3.854, 3.734, 23.54], [9.736, 3.999, 19.442], [0.156, 3.693, 17.692], [0.353, 7.546, 22.016], [0.67, 7.649, 15.507], [5.572, 5.924, 19.326], [7.297, 4.987, 18.745], [0.354, 8.982, 23.542], [7.353, 6.176, 23.482], [3.099, 1.826, 17.12], [2.103, 4.883, 23.114], [7.352, 2.298, 22.016], [0.431, 6.916, 19.737], [1.97, 4.235, 18.329], [0.354, 2.297, 22.015], [5.603, 3.417, 21.72], [4.092, 8.447, 15.871], [7.514, 5.518, 15.904], [7.74, 0.077, 18.951], [5.606, 0.891, 21.533], [9.103, 4.882, 23.114], [0.351, 0.923, 23.486], [0.218, 4.669, 11.79], [2.592, 6.959, 14.993], [0.4, 8.07, 17.613], [1.356, 5.081, 14.556], [8.518, 2.785, 17.382], [7.082, 9.295, 16.436], [4.55, 5.77, 14.875], [5.96, 3.362, 15.028], [6.158, 7.285, 15.446], [9.688, 6.108, 15.022], [2.49, 6.869, 17.602], [8.119, 7.676, 12.232], [2.401, -0.019, 12.934], [2.508, 1.003, 14.79], [2.373, 8.129, 12.962], [5.697, 7.315, 17.766], [8.748, 7.634, 18.042], [9.743, 9.852, 16.417], [1.222, 0.687, 16.654], [4.53, 1.449, 15.51], [9.182, 0.2, 11.452]]}, "notes_on_the_results": {"known_limit": "Where our DFT code holds a lanthanide's 4f shell in the core, it uses pslibrary's PAW files with an added f projector. That projector was set by agreement with VASP, so a repeat in VASP isn't wholly independent. "}, "run_times": ["melt and quench of 2 cells with the learned potential PET-MAD, 64 runs (164 atoms): 3,714 to 6,602 s each on 4 vCPUs (AMD EPYC).", "r²SCAN relaxation in our DFT code, 128 runs (164 atoms): 125 to 1,239 s each on 16 vCPUs (AMD EPYC, Intel Xeon).", "HSE06 single point in our DFT code, 4 runs (164 atoms): 522 to 854 s each on 16 vCPUs (AMD EPYC, Intel Xeon)."]}